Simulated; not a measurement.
{"formula": "Rb2YbNb2O7", "space_group": "I4/mmm", "property": "plasma frequency and Fermi velocity", "method": {"name": "r²SCAN", "program": "The DFT code and BoltzTraP2 26.3.1", "known_error": "In our tests on 28 metals, its plasma frequencies missed the measured ones by 13% in the median and were mostly too high, most of all in the magnets Fe and FeSn, at 1.7 and 2.6 times the measured."}, "notes": ["These are the figures of the magnetic order that is given, and can change much with that order.", "The remaining notes are on the crystal's structure and ground state.", "r²SCAN binds trivalent Yb too weakly, by about 0.6 eV for each Yb atom beyond its usual error, and divalent YbCl₂ by 0.4, in our tests against measurement. It also puts Yb's filled 4f levels too high, which narrows the gap of a compound of divalent Yb or closes it.", "Without a U, r²SCAN can turn an insulating oxide or halide with moments into a metal.", "r²SCAN can give a metal moments that are too large, or that the real one lacks, and can choose the wrong order."], "caution": "Some of these results are doubtful; see the notes after them.", "structure": {"cell": {"a": 3.992, "c": 22.347}, "sites": [["Rb", "4e", 0, 0, 0.1917], ["Yb", "2a", 0, 0, 0], ["Nb", "4e", 0, 0, 0.4085], ["O", "2b", 0, 0, 0.5], ["O", "4e", 0, 0, 0.3255], ["O", "8g", 0, 0.5, 0.0802]], "relaxed_in": "r²SCAN", "starting_structure": "a calculated one from the Alexandria database"}, "values": {"plasma_frequency_eV": null, "rms_fermi_velocity_1e5_m_per_s": null, "resistivity_times_mean_free_path_1e-16_ohm_m2": null, "spin_polarisation_of_current_percent": null}, "ground_state": {"method": "r²SCAN", "program": "dft", "energy_above_hull_meV_per_atom": 24, "magnetic_order": "ferromagnetic", "kind_of_order_is_decided_in_this_method": false}, "notes_on_the_results": {"notes": ["The sums over the Fermi surface are at 300 K, without spin–orbit coupling. The plasma frequency is Drude's, unscreened. All electrons are taken to have one mean free path λ, which isn't calculated. Correlations that make electrons heavier are left out. The figures below failed a check, so they are only a guide, and aren't given as values.", "The plasma frequency is 2.02 eV in the ab plane and 0.06 along c, with a root mean square of 1.65. The root-mean-square velocity is 1.46 × 10⁵ m/s.", "The resistivity times λ is 51.9 × 10⁻¹⁶ Ω m² in the ab plane and 7600 along c, with a harmonic mean of 77.7. A product of over 999 isn't given as a value, since it is only rough, and the k-mesh's noise can make it far too low.", "The mean plasma frequency is 1.24 eV for the majority spin and 1.09 eV for the minority spin, which add in squares. In these sums the two spins have 0.03 and 0.69 states per eV and atom, with root-mean-square velocities of 5.54 and 0.99 × 10⁵ m/s. With one relaxation time, the current's spin polarisation is 13%, in favour of the majority spin.", "A plasma frequency under 0.2 eV may be mostly the k-mesh's noise.", "These figures fail our check of the slopes at some points, where the interpolated ones are about 7% too shallow.", "The remaining notes are on the crystal's structure and ground state.", "Another structure of this formula, one built by analogy with a form of Rb₂LaNb₂O₇, in space group Cmcm, lies 19 meV per atom below the crystal.", "The magnetic order is undecided, since the lowest states are too close to rank with confidence.", "Spin–orbit coupling takes the ground state's density of states at the Fermi level from 0.46 to 0.63 per eV per atom. So large a change may come from a sharp peak, and is then unreliable.", "Spin–orbit coupling takes the ground state's largest spin moment from 0.28 to 0.18 μB."]}, "run_times": {"this_property": ["r²SCAN single point with band energies, 26 runs (12 atoms, 560 k-points, spin-polarised): from 12 s (bands at 93 k-points) to 2.2 min (bands at 963 k-points) on 16 vCPUs, summing to 26 min.", "BoltzTraP2, band interpolation and Boltzmann transport, 4 runs (12 atoms, 8 bands): from 5 s (93 irreducible k-points) to 11 s (1,371 irreducible k-points) on 4 vCPUs (AMD EPYC), summing to 27 s.", "BoltzTraP2, band interpolation and Boltzmann transport, 2 runs (12 atoms, 8 bands): 52 s (3,916 irreducible k-points) and 7.9 min (11,552 irreducible k-points) on 32 vCPUs.", "Together these used 12 vCPU-hours."]}}